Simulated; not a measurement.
{"material": "PtSi on CdSe(000-1)", "family": "semiconductors under one contact", "design": {"semiconductor": "CdSe", "face": "(000-1)", "contact": "PtSi"}, "name": "PtSi on CdSe(000-1)", "semiconductor": "CdSe", "semiconductor_face": "(000-1)", "contact": "PtSi", "contact_structure": "MnP type", "contact_space_group": "Pnma", "spin": "none, so any magnetic order is left out", "terminating_element": null, "segregated_element": null, "method": "Periodic cells of alternating semiconductor and contact, each with two interfaces and its own orientation of the contact, which takes the strain. The learned potential PET-MAD chose each cell's endings and arrangement. Our DFT code then relaxed all but the semiconductor's middle in r²SCAN (PAW, 480 eV). A barrier joins r²SCAN's Fermi level to the bulk's HSE06 band edges through the electrostatic potential in that middle, with spin–orbit coupling in the valence edge. It is the named face's, and the interface energy is the mean of that face's and the opposite one's. The interface energy is against the bulk semiconductor and the strained contact, whose strain energy is the learned potential's, at the chemical potentials given, which are in the middle of any range that is left free, and against the pure element for any added atoms. That with no reservoir has each cell at the potentials that favour it least, of those that the two crystals allow. A relaxation has settled once its forces are under 0.12 eV/Å and the next step promises under 0.03 eV, or once they are under 0.35 eV/Å and two steps have gained under 0.03 eV.", "check_against_measurements": {"summary": "The calculated electron barriers were compared with 84 published values, for cleanly laid metals and a few silicides on 16 semiconductors, and their difference between two semiconductors under one contact was 0.42 eV off (root mean square), or 0.38 eV without two partly finished cases. Diamond, SiC, GaN and ZnO were then set aside, as their barriers had been 0.6 to 1.2 eV off in separate checks of changing the contact, and on the other eleven it was 0.30 eV off, against 0.58 eV for predicting none, with barriers that were 0.16 eV too low on average, and nearly 0.4 eV on ZnS, ZnTe and CdTe. The difference between two contacts on one III–V crystal was worse than predicting none, and so was that between two nitrides or other such compounds on Si or Ge. On Ge, counting a later comparison, six of the seven contacts that were calculated under 0.35 eV measure 0.49 to 0.60. The ordered alloys, InAs, GaSb, AlSb, AlP, BP, BAs, BeTe, CdSe, the polar faces of CdS, compound contacts on any of these but Si and Ge, hole barriers, interface energies and the effect of changing the face are unchecked.", "properties": {"electron barrier": {"bar": "missed, with an error in a change of 0.42 eV, against a bar of 0.40 and 1.50 for predicting no change, once two partly finished cases are counted", "least_change_taken_as_resolved": "0.45 eV"}}, "failed": {"a barrier's change between two contacts on one III–V crystal": "an error in a change of 0.22 eV, against a bar of 0.40 and 0.17 for predicting no change", "a barrier's change between two nitrides or other such compounds on Si or Ge": "an error in a change of 0.36 eV, against a bar of 0.40 and 0.26 for predicting no change"}}, "notes": ["with one cell, the barrier is that of the arrangement found, and another search could give a different one", "on this polar face the barrier is rough, as the potential's slope in the semiconductor's middle is followed in a straight line to the face", "every interface is clean and at 0 K; the search lets the outer 3 to 4 Å of each crystal mix, which for a reactive metal can take up most or all of the contact, as that may be only 11 Å thick", "the search is short and can miss the lowest arrangement, and the barriers have no image lowering or band bending", "the k-mesh is shifted to leave out the zone's centre, so states at a band's very edge aren't sampled; a negative barrier means that the Fermi level lies in the band, and its size is rough", "VASP supplied the band edges' small steps from the k-mesh to the true extrema, and the spin–orbit shift", "the search could add or remove outer atoms, so the element that meets the contact needn't be the one that usually ends this face"], "caution": "Some of these results are doubtful; see the notes after them.", "electron_barrier_eV": -0.23, "hole_barrier_eV": 1.64, "hse06_band_gap_eV": 1.41, "interface_energy_J_per_m2": 0.77, "interface_energy_with_no_reservoir_J_per_m2": 1.11, "values_are": "means over the cells", "cells_without_a_result": 0, "barrier_standard_error_eV": 0.14, "barrier_standard_error_is": "from the 0.14 eV by which such a contact's cells usually scatter", "chemical_potentials_against_the_elements_eV": {"Cd": -0.76, "Se": -0.76, "Pt": -0.69, "Si": -0.69}, "cells": [{"contact_face": "(001)", "contact_strains_percent": [4.2, -3.2], "area_angstrom2": 81.8, "formula": "Cd41Pt48Se40Si44", "electron_barrier_eV": -0.23, "hole_barrier_eV": 1.64, "interface_energy_J_per_m2": 0.77, "rough_electron_barrier_at_the_opposite_face_eV": -0.24, "k_mesh": [4, 4, 1], "largest_force_eV_per_angstrom": 0.07, "relaxation_settled": true, "thickest_mixed_layer_angstrom": 0.1, "contact_atoms": 92, "contact_atoms_over_3.6_angstrom_from_the_semiconductors": 72, "structure_from_the_learned_potential": {"lattice_angstrom": [[6.519, 3.764, 0.0], [-8.692, 7.528, 0.0], [-3.751, 0.077, 46.281]], "species": ["Si", "Si", "Si", "Si", "Si", "Si", "Si", "Si", "Pt", "Pt", "Pt", "Pt", "Pt", "Pt", "Pt", "Pt", "Si", "Si", "Cd", "Cd", "Cd", "Cd", "Cd", "Cd", "Se", "Se", "Se", "Se", "Se", "Cd", "Cd", "Cd", "Cd", "Cd", "Se", "Se", "Se", "Se", "Se", "Cd", "Cd", "Cd", "Cd", "Cd", "Se", "Se", "Se", "Se", "Se", "Cd", "Cd", "Cd", "Cd", "Cd", "Se", "Se", "Se", "Se", "Se", "Cd", "Cd", "Cd", "Cd", "Cd", "Se", "Se", "Se", "Se", "Se", "Cd", "Cd", "Cd", "Cd", "Cd", "Se", "Se", "Se", "Se", "Se", "Cd", "Cd", "Cd", "Cd", "Cd", "Se", "Se", "Se", "Se", "Se", "Cd", "Cd", "Cd", "Cd", "Cd", "Se", "Se", "Se", "Se", "Se", "Si", "Si", "Si", "Si", "Pt", "Pt", "Pt", "Pt", "Pt", "Pt", "Pt", "Pt", "Si", "Si", "Si", "Si", "Si", "Si", "Pt", "Pt", "Pt", "Pt", "Pt", "Pt", "Pt", "Pt", "Si", "Si", "Si", "Si", "Si", "Si", "Si", "Si", "Pt", "Pt", "Pt", "Pt", "Pt", "Pt", "Pt", "Pt", "Si", "Si", "Si", "Si", "Si", "Si", "Si", "Si", "Pt", "Pt", "Pt", "Pt", "Pt", "Pt", "Pt", "Pt", "Si", "Si", "Si", "Si", "Si", "Si", "Si", "Si", "Pt", "Pt", "Pt", "Pt", "Pt", "Pt", "Pt", "Pt"], "cartesian_positions_angstrom": [[-3.172, 9.343, -17.585], [-6.499, 7.408, -17.583], [-0.517, 4.742, -17.482], [2.731, 6.566, -17.482], [-1.026, 1.849, -16.452], [-3.804, 6.656, -16.336], [2.236, 3.717, -16.396], [-0.12, 7.785, -15.984], [4.798, 3.308, -15.804], [1.352, 1.32, -15.805], [-4.278, 4.349, -15.555], [-1.577, 5.92, -15.508], [-2.394, 8.512, -15.463], [-6.123, 6.352, -15.453], [0.024, 3.699, -15.381], [3.349, 5.608, -15.369], [-1.795, 10.71, -14.564], [-2.181, 3.815, -14.298], [-5.013, 8.763, -14.354], [0.953, 5.917, -13.822], [0.869, 2.268, -13.163], [4.195, 4.203, -13.147], [-5.011, 5.482, -12.977], [-2.178, 7.158, -12.964], [-8.61, 7.47, -12.179], [-2.503, 4.423, -12.053], [-4.511, 7.871, -11.917], [1.974, 4.174, -11.831], [0.07, 7.493, -11.786], [-2.177, 3.761, -9.413], [-4.36, 7.545, -9.262], [2.17, 3.786, -9.231], [0.055, 7.478, -9.171], [-2.147, 11.247, -9.243], [2.156, 1.268, -8.436], [-4.304, 5.036, -8.431], [-2.157, 8.761, -8.433], [4.386, 5.04, -8.488], [-0.043, 4.971, -8.394], [2.173, 1.255, -5.757], [-4.346, 5.018, -5.757], [-2.173, 8.782, -5.757], [4.346, 5.018, -5.757], [0.0, 5.018, -5.757], [-4.346, 7.528, -4.877], [-2.173, 3.764, -4.877], [0.0, 7.528, -4.877], [0.0, 0.0, -4.877], [2.173, 3.764, -4.877], [-4.346, 7.528, -2.212], [-2.173, 3.764, -2.212], [0.0, 7.528, -2.212], [0.0, 0.0, -2.212], [2.173, 3.764, -2.212], [2.173, 1.255, -1.332], [-4.346, 5.018, -1.332], [-2.173, 8.782, -1.332], [4.346, 5.018, -1.332], [0.0, 5.018, -1.332], [2.173, 1.255, 1.332], [-4.346, 5.018, 1.332], [-2.173, 8.782, 1.332], [4.346, 5.018, 1.332], [0.0, 5.018, 1.332], [-4.346, 7.528, 2.212], [-2.173, 3.764, 2.212], [0.0, 7.528, 2.212], [0.0, 0.0, 2.212], [2.173, 3.764, 2.212], [-4.346, 7.528, 4.877], [-2.173, 3.764, 4.877], [0.0, 7.528, 4.877], [0.0, 0.0, 4.877], [2.173, 3.764, 4.877], [2.173, 1.255, 5.757], [-4.346, 5.018, 5.757], [-2.173, 8.782, 5.757], [4.346, 5.018, 5.757], [0.0, 5.018, 5.757], [2.178, 1.249, 8.384], [-4.359, 4.989, 8.398], [-2.164, 8.766, 8.4], [4.339, 5.017, 8.397], [-0.017, 4.992, 8.404], [0.001, -0.004, 9.267], [-4.35, 7.51, 9.267], [2.173, 3.749, 9.293], [-0.005, 7.498, 9.333], [-2.192, 3.749, 9.344], [0.16, 0.112, 11.888], [-4.528, 7.602, 11.888], [2.282, 3.516, 11.916], [0.03, 7.517, 11.985], [-2.233, 3.685, 11.995], [-2.208, 8.791, 12.692], [0.058, 4.917, 12.722], [-4.364, 5.078, 12.862], [4.371, 4.93, 12.839], [-6.518, 8.74, 13.117], [-2.338, 9.08, 15.035], [0.197, 4.687, 15.068], [-4.528, 5.335, 15.309], [4.523, 4.729, 15.288], [-2.138, 4.892, 15.803], [-8.368, 7.624, 15.77], [1.176, 6.806, 15.826], [-4.556, 9.823, 15.79], [2.344, 4.299, 16.128], [-0.537, 2.639, 16.134], [-3.406, 7.254, 16.202], [-0.221, 9.102, 16.211], [-1.037, 6.815, 16.653], [1.825, 1.882, 16.574], [-4.351, 8.687, 17.855], [-1.646, 3.861, 17.873], [-1.168, 10.553, 17.86], [1.717, 5.782, 17.895], [4.229, 5.284, 18.572], [-5.017, 6.272, 18.559], [0.956, 3.438, 18.588], [-1.735, 8.118, 18.609], [-3.776, 3.786, 19.154], [-6.532, 8.54, 19.055], [-0.546, 5.687, 19.056], [-3.233, 10.352, 19.191], [-0.203, 1.539, 19.74], [-2.936, 6.241, 19.733], [3.088, 3.45, 19.75], [0.397, 8.19, 19.745], [3.742, 6.148, 20.812], [-5.515, 7.102, 20.788], [0.458, 4.285, 20.818], [-2.234, 8.966, 20.866], [-8.147, 7.556, 21.495], [-2.183, 4.732, 21.496], [-4.928, 9.419, 21.5], [1.052, 6.605, 21.49], [-0.579, 2.52, 22.089], [-3.302, 7.221, 22.109], [2.699, 4.416, 22.092], [-0.015, 9.116, 22.103], [5.01, 3.752, 22.746], [-4.23, 4.691, 22.763], [1.735, 1.866, 22.771], [-0.979, 6.581, 22.761], [-1.627, 3.911, 23.796], [-4.355, 8.609, 23.801], [1.63, 5.792, 23.793], [-1.07, 10.495, 23.798], [4.337, 5.351, 24.466], [-4.916, 6.283, 24.483], [1.06, 3.463, 24.466], [-1.638, 8.169, 24.477], [-3.844, 3.767, 25.075], [-6.562, 8.465, 25.082], [-0.58, 5.651, 25.07], [-3.276, 10.359, 25.043], [-0.159, 1.592, 25.765], [-2.872, 6.295, 25.736], [3.104, 3.484, 25.704], [0.381, 8.184, 25.77], [3.707, 6.159, 26.792], [-5.535, 7.094, 26.826], [0.396, 4.261, 26.802], [-2.325, 8.978, 26.812], [-8.141, 7.537, 27.501], [-2.186, 4.711, 27.472], [-4.899, 9.45, 27.38], [1.069, 6.597, 27.514], [-0.629, 2.456, 28.076], [-3.347, 7.167, 28.036], [2.617, 4.356, 27.981], [-0.102, 9.042, 28.047]]}, "structure_relaxed_in_r2scan": {"lattice_angstrom": [[6.519, 3.764, 0.0], [-8.692, 7.528, 0.0], [-3.693, -0.021, 46.195]], "species": ["Si", "Si", "Si", "Si", "Si", "Si", "Si", "Si", "Pt", "Pt", "Pt", "Pt", "Pt", "Pt", "Pt", "Pt", "Si", "Si", "Cd", "Cd", "Cd", "Cd", "Cd", "Cd", "Se", "Se", "Se", "Se", "Se", "Cd", "Cd", "Cd", "Cd", "Cd", "Se", "Se", "Se", "Se", "Se", "Cd", "Cd", "Cd", "Cd", "Cd", "Se", "Se", "Se", "Se", "Se", "Cd", "Cd", "Cd", "Cd", "Cd", "Se", "Se", "Se", "Se", "Se", "Cd", "Cd", "Cd", "Cd", "Cd", "Se", "Se", "Se", "Se", "Se", "Cd", "Cd", "Cd", "Cd", "Cd", "Se", "Se", "Se", "Se", "Se", "Cd", "Cd", "Cd", "Cd", "Cd", "Se", "Se", "Se", "Se", "Se", "Cd", "Cd", "Cd", "Cd", "Cd", "Se", "Se", "Se", "Se", "Se", "Si", "Si", "Si", "Si", "Pt", "Pt", "Pt", "Pt", "Pt", "Pt", "Pt", "Pt", "Si", "Si", "Si", "Si", "Si", "Si", "Pt", "Pt", "Pt", "Pt", "Pt", "Pt", "Pt", "Pt", "Si", "Si", "Si", "Si", "Si", "Si", "Si", "Si", "Pt", "Pt", "Pt", "Pt", "Pt", "Pt", "Pt", "Pt", "Si", "Si", "Si", "Si", "Si", "Si", "Si", "Si", "Pt", "Pt", "Pt", "Pt", "Pt", "Pt", "Pt", "Pt", "Si", "Si", "Si", "Si", "Si", "Si", "Si", "Si", "Pt", "Pt", "Pt", "Pt", "Pt", "Pt", "Pt", "Pt"], "cartesian_positions_angstrom": [[-3.24, 9.361, -17.561], [-6.551, 7.444, -17.565], [-0.551, 4.754, -17.491], [2.698, 6.588, -17.495], [-1.107, 2.0, -16.477], [-3.838, 6.732, -16.298], [2.169, 3.848, -16.426], [-0.09, 7.741, -15.884], [4.806, 3.367, -15.84], [1.313, 1.342, -15.83], [-4.26, 4.434, -15.544], [-1.649, 5.951, -15.493], [-2.364, 8.584, -15.448], [-6.186, 6.365, -15.434], [0.025, 3.779, -15.377], [3.282, 5.661, -15.367], [-1.85, 10.825, -14.616], [-2.16, 3.789, -14.283], [-5.053, 8.859, -14.42], [0.997, 5.83, -13.74], [0.818, 2.383, -13.182], [4.152, 4.331, -13.168], [-4.951, 5.444, -12.987], [-2.175, 7.102, -12.972], [-8.631, 7.536, -12.214], [-2.495, 4.419, -12.024], [-4.512, 7.867, -11.982], [2.041, 4.104, -11.679], [0.074, 7.49, -11.785], [-2.166, 3.72, -9.42], [-4.34, 7.501, -9.332], [2.213, 3.714, -9.128], [0.063, 7.446, -9.174], [-2.135, 11.199, -9.343], [2.173, 1.175, -8.415], [-4.29, 5.007, -8.425], [-2.158, 8.731, -8.436], [4.438, 5.008, -8.456], [-0.028, 4.939, -8.375], [2.173, 1.255, -5.757], [-4.346, 5.018, -5.757], [-2.173, 8.782, -5.757], [4.346, 5.018, -5.757], [0.0, 5.018, -5.757], [-4.346, 7.528, -4.877], [-2.173, 3.764, -4.877], [0.0, 7.528, -4.877], [0.0, 0.0, -4.877], [2.173, 3.764, -4.877], [-4.346, 7.528, -2.212], [-2.173, 3.764, -2.212], [0.0, 7.528, -2.212], [0.0, 0.0, -2.212], [2.173, 3.764, -2.212], [2.173, 1.255, -1.332], [-4.346, 5.018, -1.332], [-2.173, 8.782, -1.332], [4.346, 5.018, -1.332], [0.0, 5.018, -1.332], [2.173, 1.255, 1.332], [-4.346, 5.018, 1.332], [-2.173, 8.782, 1.332], [4.346, 5.018, 1.332], [0.0, 5.018, 1.332], [-4.346, 7.528, 2.212], [-2.173, 3.764, 2.212], [0.0, 7.528, 2.212], [0.0, 0.0, 2.212], [2.173, 3.764, 2.212], [-4.346, 7.528, 4.877], [-2.173, 3.764, 4.877], [0.0, 7.528, 4.877], [0.0, 0.0, 4.877], [2.173, 3.764, 4.877], [2.173, 1.255, 5.757], [-4.346, 5.018, 5.757], [-2.173, 8.782, 5.757], [4.346, 5.018, 5.757], [0.0, 5.018, 5.757], [2.162, 1.285, 8.41], [-4.356, 5.01, 8.426], [-2.165, 8.799, 8.423], [4.328, 5.053, 8.424], [-0.032, 5.018, 8.429], [-0.013, 0.028, 9.272], [-4.357, 7.542, 9.245], [2.16, 3.787, 9.301], [-0.009, 7.526, 9.333], [-2.195, 3.78, 9.376], [0.098, 0.176, 11.928], [-4.54, 7.66, 11.888], [2.241, 3.609, 11.962], [0.021, 7.577, 12.011], [-2.262, 3.78, 12.072], [-2.227, 8.848, 12.663], [0.032, 4.998, 12.793], [-4.396, 5.168, 12.849], [4.332, 5.019, 12.858], [-6.538, 8.801, 13.065], [-2.331, 9.059, 15.017], [0.186, 4.714, 15.152], [-4.521, 5.327, 15.35], [4.511, 4.735, 15.307], [-2.171, 4.862, 15.774], [-8.41, 7.592, 15.765], [1.223, 6.816, 15.805], [-4.536, 9.819, 15.788], [2.339, 4.283, 16.155], [-0.53, 2.638, 16.16], [-3.414, 7.257, 16.187], [-0.216, 9.104, 16.195], [-1.032, 6.809, 16.534], [1.827, 1.845, 16.522], [-4.364, 8.667, 17.832], [-1.658, 3.869, 17.851], [-1.151, 10.539, 17.837], [1.694, 5.785, 17.878], [4.238, 5.237, 18.58], [-4.993, 6.217, 18.534], [0.979, 3.374, 18.581], [-1.719, 8.058, 18.554], [-3.756, 3.757, 19.124], [-6.503, 8.481, 19.078], [-0.508, 5.624, 19.089], [-3.215, 10.31, 19.16], [-0.194, 1.539, 19.699], [-2.914, 6.239, 19.682], [3.091, 3.431, 19.709], [0.393, 8.167, 19.686], [3.774, 6.124, 20.784], [-5.455, 7.05, 20.747], [0.519, 4.242, 20.793], [-2.193, 8.921, 20.806], [-8.136, 7.563, 21.454], [-2.169, 4.739, 21.452], [-4.912, 9.424, 21.46], [1.082, 6.62, 21.448], [-0.576, 2.524, 22.084], [-3.302, 7.218, 22.095], [2.697, 4.415, 22.092], [-0.028, 9.111, 22.073], [5.022, 3.693, 22.712], [-4.22, 4.65, 22.722], [1.75, 1.806, 22.736], [-0.958, 6.533, 22.718], [-1.665, 3.896, 23.753], [-4.377, 8.6, 23.765], [1.593, 5.778, 23.756], [-1.099, 10.479, 23.756], [4.36, 5.308, 24.411], [-4.899, 6.249, 24.424], [1.088, 3.416, 24.409], [-1.617, 8.136, 24.409], [-3.836, 3.72, 25.021], [-6.552, 8.413, 25.044], [-0.576, 5.597, 25.014], [-3.27, 10.311, 25.02], [-0.146, 1.614, 25.724], [-2.865, 6.338, 25.677], [3.115, 3.496, 25.68], [0.384, 8.229, 25.724], [3.739, 6.126, 26.74], [-5.508, 7.065, 26.8], [0.44, 4.231, 26.748], [-2.269, 8.945, 26.77], [-8.169, 7.523, 27.405], [-2.214, 4.702, 27.306], [-4.917, 9.428, 27.333], [1.045, 6.582, 27.33], [-0.612, 2.472, 28.035], [-3.311, 7.171, 27.98], [2.639, 4.363, 27.948], [-0.068, 9.04, 28.017]]}}], "notes_on_the_results": {"notes": ["at electron barriers under 0.16 eV the Fermi level is inside r²SCAN's own conduction band, whose electrons may hold the barrier up", "the search could add or remove atoms at the chemical potentials given, as if from a reservoir, and the interface energy includes what that gained; had the two crystals been their only source, with pure elements left over, the same cells would give 1.11 J/m², or less if those elements reacted in turn", "the calculated gap is 0.2 to 0.4 eV narrower than the measured one"]}, "run_times": ["structure search with the learned potential PET-MAD, 2 runs (123 to 173 atoms): 643 to 883 s each on 16 vCPUs (AMD EPYC).", "r²SCAN relaxation in our DFT code (173 atoms): 539 s on 16 vCPUs (AMD EPYC).", "r²SCAN single point in our DFT code (173 atoms): 910 s on 60 vCPUs (AMD EPYC)."]}